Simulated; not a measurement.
{"formula": "CaY2AgAu2Al3", "space_group": "Amm2", "property": "Mössbauer parameters", "of": {"nucleus": "197Au"}, "method": {"name": "r²SCAN", "program": "dft", "known_error": "Those of linear gold(I) were 11 to 38% too small, and those of square-planar gold(III) up to 1.9 mm/s off, most of all where the measured one is near zero."}, "notes": ["Spin–orbit coupling is left out, which can move the gradients at and beside Au. In our tests it moved some heavy elements' by next to nothing, and Bi's in Bi₂Se₃ by over half.", "The line was fitted to shifts from −1.47 to +2.45 mm/s, so one outside that range may be further off."], "values": {"sites": {"Au": {"isomer_shift_mm_per_s": null, "quadrupole_splitting_mm_per_s": 2.06, "Vzz_1e21_V_per_m2": 19.0, "asymmetry": 0.37, "Vzz_axis": "along a"}}}, "structure": {"cell": {"a": 4.216, "b": 12.451, "c": 7.223}, "sites": [["Ca", "2a", 0, 0, 0], ["Y", "4d", 0, 0.2088, 0.3731], ["Ag", "2a", 0, 0, 0.584], ["Au", "4e", 0.5, 0.1678, 0.0836], ["Al", "2b", 0.5, 0, 0.348], ["Al", "4e", 0.5, 0.1191, 0.7004]], "relaxed_in": "r²SCAN", "starting_structure": "a calculated one from the Open Quantum Materials Database"}, "ground_state": {"method": "r²SCAN", "program": "dft", "energy_above_hull_meV_per_atom": 44, "magnetic_order": "none"}, "notes_on_the_results": {"notes": ["The parameters are for atoms at rest. Velocities are for the γ ray of 77.3 keV. The splitting has the sign of eQVzz, for the ground level's tabulated quadrupole moment Q of +547 mb (Stone, IAEA, INDC(NDS)-0833, 2021).", "At Au the isomer shift comes out as +5.95 mm/s.", "By Löwdin's projections in the DFT code, Au's d orbitals hold 9.57 electrons, and dxy + dx²−y² − (dxz + dyz)/2 − dz² is +0.01, with z along the axis of Vzz. These counts move charge from anions to cations, so they compare only between sites with like neighbours, and to about 0.03 electron. A positive imbalance makes Vzz more positive, but uneven p orbitals, which aren't counted, often outweigh it.", "The isomer shift is against a source in Pt, from the density at the nucleus by a straight line that is fitted to the measured shifts of 12 sites. It misses those by nearly a fifth of their range, so the shift isn't given as a value."]}, "run_times": {"this_property": ["r²SCAN single point with electric field gradients (9 atoms, 2,112 k-points): 84 s on 4 vCPUs (Intel Xeon).", "r²SCAN single point with electric field gradients on a coarser k-mesh as a check (9 atoms, 1,008 k-points): 87 s on 4 vCPUs (Intel Xeon).", "r²SCAN single point (9 atoms, 448 k-points): 35 s on 4 vCPUs (AMD EPYC).", "Together these used 14 vCPU-minutes."]}}